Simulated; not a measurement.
{"formula": "V", "space_group": "Im-3m", "property": "relaxed structure and ground state", "method": {"name": "MS2", "program": "VASP 6.6.1", "in_general": "The crystal is relaxed with density functional theory in VASP, a plane-wave PAW code, using MS2, a meta-GGA functional, with spin. DFT starts from a learned potential's guess (PET-MAD or PET-OMat) where that lies near the starting structure, and from the starting structure too where the guess goes far. A few collinear magnetic orders are tried wherever a moment survives, and the relaxation keeps the starting symmetry unless such an order lowers it. All this is at 0 K, for perfectly ordered crystals, without zero-point energy, spin–orbit coupling, a Hubbard U or long-range dispersion forces. VASP gives the energies, forces and stresses, and our own optimiser moves the atoms and the cell, with the stress corrected for the finite cutoff. In our tests, runs on one structure settled in states up to 0.17 eV per atom apart, and volumes were up to 8% too small."}, "values": {"volume_Å3_per_atom": 13.19, "density_g_per_cm3": 6.41, "formation_energy_eV_per_atom": 0.0, "band_gap_eV": 0.0, "magnetic_order": "none"}, "structure": {"cell": {"a": 2.977}, "sites": [["V", "2a", 0, 0, 0]], "relaxed_in": "MS2", "starting_structure": "a measured one from the Crystallography Open Database", "before_relaxation": {"space_group": "Im-3m", "cell": {"a": 3.026}, "sites": [["V", "2a", 0, 0, 0]]}}, "measured": ["Measured at 300 K: a = 3.026 Å (Evans et al., Inorganic Chemistry, 2009; COD 4302557). The relaxed volume is 4.8% smaller."], "notes_on_the_results": {"notes": ["Relaxed V: space group Im-3m, 1 atom in the primitive cell, 13.19 Å³ per atom, 6.41 g/cm³", "Neighbours: V has 14 V (8 at 2.58 and 6 at 2.98 Å).", "Formation energy: 0.000 eV per atom, from bcc V (space group Im-3m).", "Magnetism: no moments. Weak ones appear on a coarse mesh of k-points, but not on the finest.", "Band gap (MS2): none, so it is a metal. The density of states at the Fermi level, averaged over about 0.1 eV, is 1.79 per eV per atom."]}, "run_times": {"this_calculation": ["VASP, MS2 single point, 9 runs (light settings): from 22 s (1 atom, 15×15×15 k-mesh) to 5.1 min (2 atoms, 2,048 k-points, spin-polarised) on 4 vCPUs (AMD EPYC), summing to 13 min.", "The learned potential PET-OMat, finite-difference Hessian to precondition DFT's relaxation, 3 runs (1 atom): 9 to 10 s each on 4 vCPUs (AMD EPYC), summing to 29 s.", "VASP, MS2 relaxation, 3 runs (1 atom, spin-polarised, 3 steps): from 3.3 min (16×16×16 k-mesh) to 3.9 min (21×21×21 k-mesh) on 4 vCPUs (AMD EPYC), summing to 11 min.", "VASP, MS2 single point with band energies (1 atom, 15×15×15 k-mesh, bands at 256 k-points): 53 s on 4 vCPUs (AMD EPYC).", "Together these used 1.7 vCPU-hours."]}}